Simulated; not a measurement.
{"formula": "La(HCO2)3", "space_group": "R3m", "property": "piezoelectric response", "method": {"name": "r²SCAN, from the Berry phases and stresses of strained cells, the Born charges and the vibrations at Γ, at 0 K", "program": "dft", "known_error": "In our tests of r²SCAN on three crystals like wurtzite, d₃₃ was 2 to 20% from the measured one, and a soft crystal's coefficients, or those whose electrons' and atoms' parts largely cancel, can be much further off."}, "notes": ["The H nuclei's zero-point motion is left out, and can change the response greatly where a hydrogen bond is short or a group of atoms turns easily.", "The coefficients are the independent ones of one domain, in Voigt's notation, with x along a and y in the plane of a and b. e is for a held strain, and d for a free crystal. Both change sign in the inverted crystal.", "The remaining notes are on the crystal's structure and ground state.", "The gap in r²SCAN is typically 20 to 30% too narrow, by our tests."], "structure": {"cell": {"a": 10.729, "c": 4.171}, "sites": [["La", "3a", 0, 0, 0], ["H", "9b", 0.1616, 0.8384, 0.4569], ["C", "9b", 0.1805, 0.8195, 0.2071], ["O", "9b", 0.135, 0.865, 0.9861], ["O", "9b", 0.248, 0.752, 0.1638]], "relaxed_in": "r²SCAN", "starting_structure": "a calculated one from the Materials Project"}, "values": {"largest_longitudinal_e_C_per_m2": 0.34, "largest_longitudinal_d_pC_per_N": 7.1, "largest_shear_d_pC_per_N": 13.8, "size_of_hydrostatic_d_pC_per_N": 2.4, "largest_longitudinal_g_mV_m_per_N": 99.6, "largest_thickness_coupling_k2_percent": 1.9, "largest_shear_thickness_coupling_k2_percent": 4.7, "largest_clamped_film_e31f_C_per_m2": 0.41, "largest_harvesting_figure_GPa": 2.2, "e_C_per_m2": {"e15": -0.17, "e22": 0.2, "e31": -0.07, "e33": -0.34}, "d_pC_per_N": {"d15": -9.3, "d22": 5.1, "d31": 0.6, "d33": -3.6}, "elastic_constants_GPa": {"C11": 120, "C12": 63.7, "C13": 50.6, "C33": 113, "C44": 27.4, "C14": -8.9}}, "ground_state": {"method": "r²SCAN", "program": "dft", "energy_above_hull_meV_per_atom": 123, "magnetic_order": "none"}, "notes_on_the_results": {"notes": ["The longitudinal e is largest in size along c, at −0.34 C/m². Of that, +0.08 comes from the electrons with the atoms held, and −0.42 from the atoms' shifts.", "A plate's most nearly longitudinal thickness vibration has a coupling k² of up to 1.9%, with the plate's normal along c. Along it, the static permittivity with the cell held is 6.2, and the stiffness against stretching is 113 GPa. A shear thickness vibration's k² is up to 4.7%, with the normal along a. Its motion is along (x, y, z) = (0.00, 0.69, 0.73), with an e of 0.26 C/m² in size and a stiffness at zero field of 18.9 GPa. The static permittivity along that normal is 8.1.", "In a film that its substrate holds in the plane, the transverse coefficient e₃₁,f, which is the charge on its faces for a stretch in the plane, is up to 0.41 C/m² in size, with the film's normal along (x, y, z) = (0.00, −1.00, 0.08). With that normal, e₃₁,f is +0.41 C/m² for a stretch along (x, y, z) = (1.00, 0.00, 0.00), against +0.13 for one across that. Of the +0.41, −0.45 comes from the electrons with the atoms held, and +0.86 from the atoms' shifts, to which the vibration at 216 cm⁻¹ (53% O, 24% La and 14% C, by kinetic energy) gives +0.59. The harvesting figure e₃₁,f²/ε is up to 2.2 GPa, with the normal along (x, y, z) = (0.00, −1.00, 0.10), where the film's relative permittivity is 8.3.", "In size, the largest longitudinal d is 7.1 pC/N, along (x, y, z) = (0.00, −0.90, 0.43). The largest voltage coefficient g of a plate with electrodes on its faces, which is d over the free crystal's permittivity, both along its normal, is 99.6 mV m/N, along (x, y, z) = (0.00, −0.86, 0.51). The largest shear coefficient of any cut is 13.8 pC/N in size, with the field along a, and the shear in a plane that contains the field. The hydrostatic coefficient, which is the polarisation that an equal pressure on all sides gives, is 2.4 pC/N in size. For a field along the polar axis, in whichever sense gives the larger result, the least of the three principal strain coefficients is −0.6 pC/N. That is no further from zero than its error of 0.8 pC/N, so its sign isn't settled."]}, "run_times": {"this_property": ["r²SCAN DFPT Γ-point phonons, permittivity and Born charges with their ground state (13 atoms, 112 k-points, further k-points of its own for the field's response): 29 s on 16 vCPUs (Intel Xeon).", "r²SCAN single point with Berry-phase polarisation, 5 runs (13 atoms, 6×6×6 k-mesh): 10 to 19 s each on 4 vCPUs (Intel Xeon), summing to 80 s.", "Together these used 13 vCPU-minutes."]}}